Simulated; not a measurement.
{"formula": "AgMgCrF6", "space_group": "P-31c", "property": "magnetocrystalline anisotropy and orbital moments", "method": {"name": "r²SCAN with spin–orbit coupling, in the projected form, by second variation", "program": "dft", "known_error": "On insulators with first-row d³ or high-spin d⁵ ions in our tests, it missed the measured anisotropy by up to 0.35 meV per magnetic atom. On eight of those in the DFT code, second variation missed by up to 0.13 meV, which was half of that crystal's measured value, and gave the wrong sign for one with a tiny anisotropy. r²SCAN has no unique form for spins that can tilt. On 60 random magnets with small cells, in the DFT code but with older PAW data and coarser k-meshes, the spin–orbit part in its multicollinear form, which we trust less, differed from the projected form's by a median of 21%, and had the other sign for 6. In the projected form, second variation came within 10% of self-consistent runs for 56 of the 58 of those that had both."}, "notes": ["These values belong to the calculated collinear order, which may well not be the real one, and another order would have others.", "The anisotropy is for 0 K, and includes the dipolar energy. We haven't tested the orbital moments against measurements.", "The remaining notes are on the crystal's structure and ground state.", "In our tests on five chlorides and bromides, the gap in r²SCAN with a U was up to 1.5 eV too narrow. We have tested no fluoride, whose gap may be several eV too narrow.", "r²SCAN+U can choose the wrong magnetic order, or give one to a crystal that really has none."], "caution": "Some of these results are doubtful; see the notes after them.", "structure": {"cell": {"a": 5.214, "c": 10.305}, "sites": [["Ag", "2b", 0, 0, 0], ["Mg", "2c", "1/3", "2/3", 0.25], ["Cr", "2d", "2/3", "1/3", 0.25], ["F", "12i", 0.0106, 0.3743, 0.6487]], "relaxed_in": "r²SCAN+U (U = 1 eV on Cr)", "starting_structure": "a calculated one from the Alexandria database"}, "values": {"anisotropy_constant_MJ_per_m3": 0.041, "anisotropy_energy_meV_per_magnetic_atom": 0.031, "easy_axis": "c", "direction_is_clear_of_the_known_error": false, "spin_magnetisation_T": 0.29, "orbital_moments_μB": {"spins along c": {"Cr": -0.026}, "spins along [1 −1 0]": {"Cr": -0.025}}}, "ground_state": {"method": "r²SCAN+U", "program": "dft", "energy_above_hull_meV_per_atom": 32, "magnetic_order": "ferromagnetic", "kind_of_order_is_decided_in_this_method": false}, "notes_on_the_results": {"notes": ["Spin–orbit coupling is added to the collinear state by second variation. In r²SCAN the spin moments within atomic spheres are Cr 2.40 μB. This calculation leaves out the U, so its moments and gap differ from the ground state's. Without spin–orbit coupling, and on a rough k-mesh, the gap is about 3.2 eV.", "The easy axis comes out as c. Spins at right angles to it, along [1 −1 0], cost 0.0307 meV per magnetic atom more, so K = 0.041 MJ/m³. K is less than semilocal functionals usually miss by in an insulator, so which direction is easier isn't settled.", "In meV per magnetic atom, the energy along [1 −1 0] less that along c is made of +0.0354 from spin–orbit coupling in second variation and −0.0047 from the dipolar fields between the atoms (without a sample's shape). Half the change in each element's spin–orbit energy is Ag −0.0011, Mg +0.0001, Cr +0.0348, F +0.0018. That splits what two elements cause together equally between them, and would add up to the first part if second order were exact.", "Orbital moments are means over a site's atoms, projected on orthogonalised (Löwdin) atomic orbitals, in second variation, and positive where parallel to the atom's spin.", "The anisotropy field 2|K|/M would be 0.354 T and the hardness 0.78, but no field, magnetic hardness or energy product is given as a value, since K's sign isn't settled.", "The dipolar part is summed over the spin density of the run without spin–orbit coupling. It leaves out each atom's field on itself, taking an atom to be all the points that lie nearest to it. With touching spheres as the atoms, it would be −0.0009 meV per magnetic atom, in place of −0.0047.", "In its projected form, r²SCAN sees the spin density only along the direction that is being tested, so a tilt of the spins away from that direction has no exchange field.", "The finest k-mesh has 384 points, with a smearing of 0.05 eV. The directions are compared by their free energies at that smearing. The PAW data and the cutoff, of 627 eV, are the defaults of the DFT code.", "The remaining notes are on the crystal's structure and ground state.", "The magnetic order is undecided, since the lowest states are too close to rank with confidence.", "The gap depends on the order: in r²SCAN+U and on the same k-points, another state, with opposed spins and no net moment, has a gap that is 0.12 eV wider."]}, "run_times": {"this_property": ["r²SCAN single point (18 atoms, 48 k-points, spin-polarised): 25 s on 4 vCPUs (Intel Xeon).", "NumPy and SciPy, dipolar sum over the spin density: 22 s on 4 vCPUs (Intel Xeon).", "r²SCAN single point with force-theorem magnetic anisotropy, continued from the converged state (18 atoms, 48 k-points, 384-point k-mesh for the non-self-consistent bands, spin-polarised): 3.7 min on 4 vCPUs (Intel Xeon).", "Together these used 18 vCPU-minutes."]}}